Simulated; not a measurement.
{"material": "amorphous SiO₂/largely crystalline HfO₂ with an oxide layer of 50% Mg and 50% Nb", "family": "dipole layers between amorphous silica and largely crystalline hafnia", "design": {"dopant": "Nb", "codopant": "Mg", "share": 50}, "added_cations_1e14_per_cm2": {"Mg": 3.63, "Nb": 3.63}, "method": "Learned potentials made this structure. NEP89 quenched the two films, and PET-MAD relaxed them, and then, with every mass set to 25 u, melted the middle of the stack at 5000 K, held it at 3200 K for 4.5 ps, cooled it to 1400 K in 9 ps and then to 100 K, and relaxed it. r²SCAN at 500 eV (PAW, Γ point, dipole correction) then relaxed it for up to 12 steps, towards 0.12 eV/Å. Atoms tagged 0 stayed where the potentials put them, and those tagged 2 moved as one body. The undoped stacks' and crystalline oxides' values were calculated beforehand in the DFT code, with the same PAW files. A threshold shift is the vacuum step of a blank, which is the same stack with a layer of HfO₂, less this stack's.", "check_against_measurements": "This method missed its check: for six elements, differences between mean shifts were 0.32 V off, where 0.25 was allowed and predicting no change gives 0.44. That supports a large change's direction, and not its size. The other quantities are unchecked. No measured shift was compared for Nb.", "limits": "There is no silicon channel, gate metal or fixed charge, and the layer was put at the interface by hand. The potentials have no explicit long-range electrostatics. PET-MAD's energies favour large dipoles more than r²SCAN's do, so it probably exaggerates differences between layers. The slab's free faces can set its gap. The melt's height is fixed by an assumed volume for each oxide, which the added thickness mostly repeats.", "note": "This is one small glass. Its step scatters from glass to glass by 0.6 to 1.2 V, depending on the layer, so only the mean of many is a prediction. A state's shares are as the DFT code divides it among the atoms, and another division would give other shares.", "zero_of_the_shifts": "The blank only adds HfO₂ to HfO₂, which should shift nothing, yet its vacuum step lies 0.26 ± 0.05 V from that of the stack with no layer, for an unknown cause. So the zero of these shifts is unsure by about that much, and those from the blank were mostly more negative than the measured ones. This layer's mean shift is negative from the blank and positive from the stack with no layer, so the calculation doesn't show which way it moves a threshold.", "threshold_shift_of_all_cells_V": {"mean": -0.062, "standard_error": 0.082, "cells": 128, "mean_from_the_stack_with_no_layer": 0.203}, "r2SCAN": {"vacuum_step_hafnia_less_silica_eV": -2.019, "slab_gap_eV": 3.084, "highest_filled_state_shares": {"O": 0.95, "Si": 0.03, "Hf": 0.0, "Nb": 0.0, "Mg": 0.01}, "lowest_empty_state_shares": {"O": 0.32, "Si": 0.01, "Hf": 0.03, "Nb": 0.64, "Mg": 0.0}, "threshold_shift_V": 0.916, "largest_force_left_eV_per_angstrom": 0.108, "dopants": {"Mg": {"effective_coordination_number": 3.95, "oxygen_bond_angstrom": 2.033, "share_of_its_oxygens_on_Si": 0.54, "share_of_its_oxygens_on_Hf": 0.31}, "Nb": {"effective_coordination_number": 4.53, "oxygen_bond_angstrom": 1.914, "share_of_its_oxygens_on_Si": 0.33, "share_of_its_oxygens_on_Hf": 0.39}}, "Si_O_Si_bridges": 42, "oxygens_on_one_Si": 12, "O_O_bonds": 0}, "structure_from_the_learned_potentials": {"cell_angstrom": [10.5, 10.5, 29.0], "elements": "O Si O Si O O Si Si O Si O Si O O O O Si O O O O Si Si O O O Si O O O O O Si O O O O Si O O O O Si O O Si Si Si O O O Si O O Si O O O O O O Si Si O O O O O Si Si Si Si O O O O O Hf O Hf O Hf O O O O Hf O O O Hf O O O Hf Hf O O O O O Hf O O O Hf O O O O O Hf Hf Hf Hf Hf Hf O O Hf O O O O Hf Hf O Hf O O Hf O Hf O O O O Hf Hf Hf O O O O Nb O Mg O O Mg O Nb O Nb O O Mg O O O Mg O Nb O O O", "tags": "1100011110000011101010000110011010101000100101000000110010011111111111001212111211112212122112111112212212221221121221222122121222221111221212111111111111111111111111", "positions_angstrom": [[10.265, 9.055, 14.387], [6.722, 2.27, 11.3], [5.775, 4.204, 5.719], [0.482, 7.724, 6.362], [7.397, 4.171, 7.729], [2.77, 3.742, 10.165], [5.387, 10.402, 11.012], [3.81, 7.266, 11.95], [6.524, 3.469, 12.397], [7.151, 4.893, 6.282], [1.87, 5.605, 8.598], [2.647, 4.184, 8.608], [4.549, 8.046, 6.62], [10.038, 4.964, 7.594], [7.122, 2.75, 9.827], [6.69, 5.498, 10.907], [6.217, 6.784, 10.07], [0.224, 9.252, 5.818], [7.586, 7.654, 9.87], [6.677, 8.81, 7.733], [5.319, 1.519, 11.179], [1.114, 0.074, 6.271], [10.056, 5.0, 5.963], [2.691, 8.866, 8.523], [0.391, 0.531, 7.639], [1.106, 4.713, 12.045], [2.685, 4.335, 11.689], [0.072, 7.45, 7.938], [1.223, 1.496, 5.49], [10.259, 5.977, 10.152], [10.091, 6.847, 12.764], [8.544, 4.627, 5.458], [2.687, 9.26, 10.073], [0.797, 4.043, 5.482], [3.205, 3.287, 12.8], [3.434, 2.932, 5.774], [6.706, 10.065, 10.088], [5.918, 7.465, 7.251], [4.088, 4.281, 7.873], [10.306, 6.548, 5.48], [3.844, 7.717, 13.474], [8.363, 1.619, 7.824], [0.286, 5.98, 8.618], [0.537, 1.5, 12.296], [2.669, 10.062, 6.324], [7.34, 4.884, 12.243], [9.507, 0.617, 8.446], [7.537, 9.067, 9.079], [5.611, 6.534, 8.544], [2.092, 7.518, 6.31], [8.942, 9.605, 8.551], [4.738, 3.371, 6.676], [7.798, 1.29, 11.998], [9.894, 1.203, 9.898], [7.131, 2.637, 8.214], [1.788, 3.089, 7.736], [9.773, 9.866, 11.786], [5.706, 2.26, 7.447], [6.842, 6.506, 6.314], [3.798, 8.124, 17.823], [4.076, 10.041, 10.212], [0.248, 0.497, 11.095], [0.411, 10.027, 15.576], [5.168, 7.552, 11.039], [3.591, 5.663, 11.795], [2.618, 8.002, 11.09], [7.484, 9.688, 13.998], [1.497, 10.269, 10.394], [10.248, 7.328, 14.332], [10.26, 5.583, 11.736], [1.808, 2.898, 6.098], [3.081, 8.616, 6.958], [1.454, 0.767, 17.715], [2.069, 8.896, 23.538], [0.294, 8.45, 18.139], [5.57, 8.894, 23.534], [5.635, 5.3, 19.685], [0.291, 6.848, 19.455], [8.708, 4.023, 15.836], [3.82, 2.497, 23.1], [2.086, 2.692, 19.739], [3.814, 1.468, 19.397], [7.361, 2.88, 17.73], [1.115, 6.853, 14.951], [3.822, 3.966, 21.709], [7.322, 3.965, 21.718], [5.465, 4.083, 17.926], [2.078, 6.453, 23.482], [7.306, 8.134, 17.821], [0.319, 3.969, 21.721], [7.319, 2.492, 23.104], [1.824, 9.316, 16.119], [5.516, 0.096, 19.808], [9.069, 6.452, 23.489], [3.848, 6.725, 19.387], [0.419, 1.548, 19.364], [2.122, 7.817, 19.705], [8.982, 7.831, 19.702], [2.086, 5.342, 19.897], [2.073, 3.645, 23.53], [7.324, 1.24, 21.518], [5.585, 9.292, 18.036], [3.828, 6.495, 21.524], [0.312, 1.243, 21.523], [0.333, 5.473, 17.973], [5.572, 5.084, 22.006], [0.317, 9.215, 21.724], [7.323, 6.493, 21.527], [7.373, 5.506, 17.617], [3.818, 9.214, 21.717], [9.068, 3.644, 23.538], [9.132, 4.096, 18.169], [2.021, 4.162, 18.29], [3.821, 7.746, 23.11], [2.15, 9.279, 18.241], [0.319, 7.748, 23.117], [9.07, 5.085, 22.014], [2.121, 0.06, 19.91], [5.571, 1.201, 23.47], [7.32, 7.745, 23.114], [3.819, 1.24, 21.518], [5.52, 2.635, 19.44], [7.322, 9.212, 21.72], [5.571, 6.45, 23.483], [8.904, 9.319, 18.186], [0.318, 2.497, 23.108], [1.113, 0.929, 15.06], [5.571, 10.328, 22.001], [0.322, 6.495, 21.532], [9.068, 8.896, 23.542], [2.068, 10.332, 22.007], [5.567, 3.643, 23.53], [7.288, 6.73, 19.375], [5.566, 7.864, 19.597], [7.242, 0.202, 17.856], [8.967, 5.304, 19.812], [2.068, 1.205, 23.474], [9.068, 10.332, 22.008], [7.284, 1.53, 19.364], [2.073, 5.085, 22.008], [9.043, 1.432, 14.529], [9.066, 1.202, 23.481], [9.191, 0.114, 19.728], [9.081, 2.609, 19.576], [7.594, 5.404, 15.551], [7.057, 5.557, 13.697], [2.699, 7.896, 14.964], [3.749, 5.313, 17.882], [8.929, 4.668, 12.021], [1.671, 2.261, 13.601], [3.642, 2.771, 17.709], [8.784, 0.23, 13.198], [0.334, 3.007, 17.85], [2.78, 1.167, 16.197], [2.941, 2.746, 15.279], [3.734, 0.232, 14.882], [4.731, 3.188, 14.269], [3.922, 0.194, 17.724], [5.838, 4.334, 15.83], [8.917, 6.786, 15.204], [7.74, 2.014, 15.885], [5.599, 9.181, 15.943], [5.619, 10.238, 14.432], [5.332, 9.892, 12.553], [6.046, 1.54, 14.841], [9.704, 10.259, 16.612]]}, "structure_after_r2SCAN": {"cell_angstrom": [10.5, 10.5, 29.0], "elements": "O Si O Si O O Si Si O Si O Si O O O O Si O O O O Si Si O O O Si O O O O O Si O O O O Si O O O O Si O O Si Si Si O O O Si O O Si O O O O O O Si Si O O O O O Si Si Si Si O O O O O Hf O Hf O Hf O O O O Hf O O O Hf O O O Hf Hf O O O O O Hf O O O Hf O O O O O Hf Hf Hf Hf Hf Hf O O Hf O O O O Hf Hf O Hf O O Hf O Hf O O O O Hf Hf Hf O O O O Nb O Mg O O Mg O Nb O Nb O O Mg O O O Mg O Nb O O O", "tags": "1100011110000011101010000110011010101000100101000000110010011111111111001212111211112212122112111112212212221221121221222122121222221111221212111111111111111111111111", "positions_angstrom": [[10.522, 8.873, 14.143], [6.789, 2.243, 11.32], [5.775, 4.204, 5.719], [0.482, 7.724, 6.362], [7.397, 4.171, 7.729], [2.78, 3.659, 10.124], [5.467, 10.375, 10.954], [3.84, 7.249, 11.897], [6.55, 3.464, 12.405], [7.151, 4.893, 6.282], [1.87, 5.605, 8.598], [2.647, 4.184, 8.608], [4.549, 8.046, 6.62], [10.038, 4.964, 7.594], [7.072, 2.731, 9.827], [6.733, 5.437, 10.825], [6.246, 6.748, 10.035], [0.224, 9.252, 5.818], [7.588, 7.66, 9.874], [6.677, 8.81, 7.733], [5.399, 1.454, 11.345], [1.114, 0.074, 6.271], [10.056, 5.0, 5.963], [2.691, 8.866, 8.523], [0.391, 0.531, 7.639], [1.082, 4.505, 11.99], [2.683, 4.292, 11.616], [0.072, 7.45, 7.938], [1.223, 1.496, 5.49], [10.247, 5.898, 10.128], [10.186, 6.704, 12.655], [8.544, 4.627, 5.458], [2.799, 9.361, 10.036], [0.797, 4.043, 5.482], [3.273, 3.276, 12.711], [3.434, 2.932, 5.774], [6.808, 10.133, 10.068], [5.918, 7.465, 7.251], [4.088, 4.281, 7.873], [10.306, 6.548, 5.48], [4.048, 7.496, 13.446], [8.363, 1.619, 7.824], [0.286, 5.98, 8.618], [0.458, 1.461, 12.294], [2.669, 10.062, 6.324], [7.372, 4.873, 12.176], [9.507, 0.617, 8.446], [7.537, 9.067, 9.079], [5.611, 6.534, 8.544], [2.092, 7.518, 6.31], [8.942, 9.605, 8.551], [4.738, 3.371, 6.676], [7.959, 1.348, 11.953], [9.953, 1.25, 9.857], [7.131, 2.637, 8.214], [1.788, 3.089, 7.736], [9.924, 9.819, 11.603], [5.706, 2.26, 7.447], [6.842, 6.506, 6.314], [4.01, 7.705, 17.378], [4.232, 10.079, 10.026], [0.349, 0.524, 10.997], [0.699, 9.799, 15.324], [5.177, 7.475, 10.976], [3.42, 5.708, 11.605], [2.724, 8.208, 11.168], [7.714, 9.623, 13.746], [1.714, 10.491, 10.36], [10.49, 7.184, 14.179], [10.281, 5.425, 11.672], [1.808, 2.898, 6.098], [3.081, 8.616, 6.958], [1.742, 0.429, 17.404], [2.352, 8.506, 23.164], [0.571, 8.068, 17.79], [5.852, 8.504, 23.16], [5.883, 4.931, 19.367], [0.567, 6.472, 19.083], [8.96, 3.991, 15.481], [4.103, 2.107, 22.727], [2.362, 2.331, 19.362], [4.108, 1.086, 19.064], [7.65, 2.553, 17.367], [1.33, 6.606, 14.765], [4.105, 3.576, 21.336], [7.605, 3.575, 21.345], [5.768, 3.721, 17.614], [2.361, 6.063, 23.109], [7.559, 7.738, 17.44], [0.602, 3.579, 21.348], [7.602, 2.102, 22.731], [2.096, 9.061, 15.823], [5.768, -0.281, 19.475], [9.352, 6.062, 23.116], [4.097, 6.338, 19.004], [0.686, 1.188, 19.006], [2.404, 7.448, 19.358], [9.248, 7.466, 19.345], [2.37, 4.966, 19.506], [2.356, 3.255, 23.156], [7.606, 0.85, 21.145], [5.842, 8.937, 17.695], [4.111, 6.104, 21.15], [0.595, 0.853, 21.15], [0.62, 5.108, 17.599], [5.855, 4.694, 21.633], [0.6, 8.825, 21.351], [7.605, 6.103, 21.154], [7.567, 5.159, 17.365], [4.101, 8.824, 21.344], [9.35, 3.254, 23.164], [9.428, 3.738, 17.801], [2.305, 3.776, 17.896], [4.104, 7.356, 22.737], [2.42, 8.922, 17.906], [0.602, 7.358, 22.744], [9.352, 4.694, 21.64], [2.396, -0.309, 19.56], [5.854, 0.81, 23.096], [7.603, 7.355, 22.741], [4.101, 0.85, 21.145], [5.825, 2.259, 19.099], [7.605, 8.822, 21.346], [5.854, 6.06, 23.11], [9.164, 8.946, 17.835], [0.601, 2.106, 22.734], [1.346, 0.705, 14.802], [5.854, 9.938, 21.627], [0.605, 6.105, 21.159], [9.35, 8.506, 23.168], [2.351, 9.942, 21.633], [5.85, 3.252, 23.157], [7.542, 6.39, 19.05], [5.795, 7.496, 19.22], [7.491, -0.224, 17.6], [9.262, 4.94, 19.441], [2.351, 0.814, 23.101], [9.351, 9.942, 21.634], [7.583, 1.171, 19.002], [2.356, 4.695, 21.634], [9.231, 1.379, 14.454], [9.349, 0.812, 23.108], [9.486, -0.254, 19.378], [9.365, 2.258, 19.209], [7.824, 5.381, 15.367], [7.154, 5.658, 13.573], [3.001, 7.502, 14.995], [4.037, 4.928, 17.497], [8.939, 4.538, 11.962], [1.705, 2.255, 13.524], [3.968, 2.37, 17.381], [9.024, 0.248, 13.055], [0.61, 2.642, 17.474], [3.023, 0.946, 15.936], [3.013, 2.625, 15.133], [3.971, 0.082, 14.625], [4.867, 3.042, 14.022], [4.18, -0.187, 17.422], [6.162, 3.996, 15.526], [9.159, 6.716, 15.104], [7.753, 2.253, 15.358], [5.826, 8.899, 15.634], [5.853, 10.047, 14.196], [5.405, 9.648, 12.388], [6.178, 1.383, 14.536], [10.01, 9.982, 16.382]]}, "run_times": ["melt and quench of 2 cells with the learned potential PET-MAD, 64 runs (166 atoms): 3,460 to 5,289 s each on 4 vCPUs (AMD EPYC).", "r²SCAN relaxation, 128 runs (166 atoms): 103 to 1,461 s each on 16 vCPUs (AMD EPYC, Intel Xeon).", "HSE06 single point, 4 runs (166 atoms): 423 to 511 s each on 16 vCPUs (AMD EPYC)."]}